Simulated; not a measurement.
{"formula": "C20H8N2S4", "space_group": "P2_1", "property": "refractive index and optical absorption", "method": {"name": "r²SCAN+rVV10 by independent particles, moved to HSE06's gap, without excitons, local fields, phonons or spin–orbit coupling", "program": "dft", "known_error": "In our tests on three crystals of molecules or rare-gas atoms the refractive index was 6 to 9% too high, partly because their relaxed cells are denser than the measured ones."}, "notes": ["Local fields, which are strong in a molecule or a molecular ion, would lower the index most along its bonds, and can halve the birefringence.", "The onsets rest on HSE06's gap, which is too narrow in such crystals, and leave out excitons, which lower a real edge and so take back much of that error, or reverse it. In our two tests, that gap lay 0.3 and 0.4 eV above the measured edge of absorption.", "Coordinates of k are in the reciprocal axes of the conventional cell."], "caution": "The crystal's structure or ground state is in some doubt; see the notes after the results.", "structure": {"cell": {"a": 12.464, "b": 4.85, "c": 13.243, "beta": 97.3}, "sites": [["C", "2a", 0.0042, 0.0219, 0.099], ["C", "2a", 0.0178, 0.6829, 0.5882], ["C", "2a", 0.0323, 0.3466, 0.8324], ["C", "2a", 0.0445, 0.8838, 0.6592], ["C", "2a", 0.0459, 0.4724, 0.2939], ["C", "2a", 0.0513, 0.6748, 0.2162], ["C", "2a", 0.1402, 0.3326, 0.3321], ["C", "2a", 0.1505, 0.7245, 0.1809], ["C", "2a", 0.2411, 0.3745, 0.2949], ["C", "2a", 0.2466, 0.5772, 0.2166], ["C", "2a", 0.3543, 0.158, 0.9356], ["C", "2a", 0.3749, 0.2936, 0.5814], ["C", "2a", 0.3881, 0.8335, 0.7988], ["C", "2a", 0.3926, 0.642, 0.7192], ["C", "2a", 0.4179, 0.2634, 0.2891], ["C", "2a", 0.4236, 0.4666, 0.211], ["C", "2a", 0.4557, 0.1874, 0.9093], ["C", "2a", 0.4766, 0.4005, 0.5976], ["C", "2a", 0.4773, 1, 0.8319], ["C", "2a", 0.4881, 0.6036, 0.6758], ["H", "2a", 0.0414, 0.676, 0.947], ["H", "2a", 0.0703, 0.5785, 0.5418], ["H", "2a", 0.1151, 0.3435, 0.8158], ["H", "2a", 0.1257, 0.9642, 0.6776], ["H", "2a", 0.3173, 0.2712, 0.9925], ["H", "2a", 0.3432, 0.1435, 0.5253], ["H", "2a", 0.4586, 0.8366, 0.4444], ["H", "2a", 0.514, 0.3358, 0.9437], ["N", "2a", 0.3267, 0.2218, 0.33], ["N", "2a", 0.3379, 0.6206, 0.1763], ["S", "2a", 0.1171, 0.0979, 0.4245], ["S", "2a", 0.1399, 0.9831, 0.0908], ["S", "2a", 0.2821, 0.9007, 0.8668], ["S", "2a", 0.2905, 0.4353, 0.6612]], "relaxed_in": "r²SCAN+rVV10", "starting_structure": "a measured one from the Crystallography Open Database"}, "values": {"refractive_index_at_long_wavelengths": 2.16, "electronic_permittivity": 4.66, "refractive_index_at_589_nm": 2.43, "refractive_index_at_589_nm_by_polarisation": {"nearly perpendicular to the ab plane": 2.11, "along b": 2.15, "at 7° from a": 2.94}, "birefringence_at_long_wavelengths": 0.523, "birefringence_at_589_nm": 0.825, "abbe_number": null, "onset_of_direct_absorption_at_1_per_μm_eV": 2.63, "onset_above_band_gap_eV": 0.19, "onset_of_direct_absorption_at_10_per_μm_eV": 2.7, "direct_absorption_at_589_nm_per_μm": 0, "efficiency_of_an_ideal_solar_cell_0.5_μm_thick_by_direct_absorption_percent": 8.9}, "ground_state": {"method": "r²SCAN+rVV10", "program": "dft", "energy_above_hull_meV_per_atom": 231, "magnetic_order": "none"}, "notes_on_the_results": {"notes": ["Every transition is moved up by 0.57 eV, which makes the least direct gap 2.63 eV, as in HSE06. The band gap in HSE06 is 2.44 eV, and without phonons nothing is absorbed between the two.", "The transition across r²SCAN+rVV10's least direct gap, at a point near k = (0.2, 0.02, 0.32), is weak: its Kane energy 2|p|²/m is 0.44 eV, as a mean over polarisations. The first transition at that point whose mean Kane energy is 1 eV or more lies 0.16 eV higher. But absorption is strong just above that gap, so the transition across the least direct gap doesn't describe the edge.", "The polarisations' onsets lie close together: their spread, from where one reaches 1 per μm to where all do, is 0.03 eV.", "Up to 10 eV, the mean ε₂, smoothed by 0.1 eV, has peaks of 7.6 at 2.9 eV, 9.2 at 4.0 eV, 3.2 at 6.0 eV and 2.0 at 8.0 eV.", "The mean index rises by 0.5386 from 656 to 486 nm, for an Abbe number of 2.7, which doesn't count, since the crystal absorbs at or near those wavelengths.", "Sunlight (AM1.5G) offers 6.9 mA/cm² above the band gap of 2.44 eV, of which a film 500 nm thick on a mirror, with no reflection at its front, absorbs 4.5 by direct transitions. With only the radiative loss of a perfect absorber with that gap, a film's efficiency would be 8.9%.", "The remaining notes are on the crystal's structure and ground state.", "In our tests on crystals of molecules, so narrow a gap in r²SCAN+rVV10 was typically 25 to 40% narrower than HSE06's, which may itself be too narrow."]}, "run_times": {"this_property": ["HSE06 single point with band energies (68 atoms, 8 k-points, bands at 6 k-points): 72 s on 32 vCPUs (Intel Xeon).", "r²SCAN+rVV10 single point with independent-particle optics (68 atoms, 24 k-points, 12-point k-mesh for the optics, 302 bands, k·p interpolation between the k-points): 92 s on 16 vCPUs (Intel Xeon).", "r²SCAN+rVV10 single point with independent-particle optics (68 atoms, 24 k-points, 1 k-point for the optics, 91 empty bands): 42 s on 16 vCPUs (AMD EPYC).", "Together these used 74 vCPU-minutes."]}}